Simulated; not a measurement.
{"formula": "LuSi", "space_group": "Cmcm", "property": "optical response and colour of a metal", "method": {"name": "r²SCAN", "program": "dft", "known_error": "In our tests on 21 metals, its reflectance near 633 nm missed the measured one by 4 percentage points in the median, but by 19 to 28 in copper, TiN and AuAl₂, and in an earlier test by 38 in VN."}, "notes": ["The spectrum is that of independent particles, without local fields or spin–orbit coupling. The free electrons' damping isn't calculated, but taken as 0.1 eV. The transitions between bands are smeared by 0.1 eV, and their lifetimes, which would smooth peaks and dips, are left out.", "A reflectance is a flat surface's at normal incidence, and the colour is that of its mirror reflection in daylight. They and ε are means over polarisations. The film is free-standing and has that mean ε, and the sunlight is AM1.5G. The sphere is far smaller than the wavelength, and a value for a range is a mean over photon energy. The dip is the lowest clear local minimum from 390 to 750 nm, and its place is only rough.", "The lowest plasmon is taken as the first energy at which ε₁ rises through zero with an ε₂ under 2, or under 5 if that zero is sharp. The strongest peak of energy loss can lie far higher. Over 8 eV ε₁ often grazes zero, so the plasmon can be many eV wide, and another zero could have counted. Its energy hasn't been tested against measurement."], "structure": {"cell": {"a": 4.135, "b": 10.231, "c": 3.75}, "sites": [["Lu", "4c", 0, 0.1403, 0.25], ["Si", "4c", 0, 0.4213, 0.25]], "relaxed_in": "r²SCAN", "starting_structure": "a calculated one from the Materials Project"}, "values": {"unscreened_plasma_energy_of_free_electrons_eV": 4.25, "least_unscreened_plasma_energy_over_polarisations_eV": 2.46, "polarisation_of_plasmon_and_onset": "along c", "lowest_plasmon_eV": 16.05, "interband_onset_eV": null, "reflectance_percent": {"450 nm": 47, "550 nm": 43, "633 nm": 39, "650 nm": 39}, "permittivity_at_633_nm": {"ε1": 8.8, "ε2": 12}, "dip_in_reflectance": {"wavelength_nm": 660, "reflectance_percent": 38}, "interband_ε2": {"0.5 eV": 7.0, "0.75 eV": 16, "1 eV": 23, "1.25 eV": 16, "1.5 eV": 12, "2 eV": 12, "3 eV": 16, "5 eV": 10}, "colour_CIELAB": {"L*": 71, "a*": -1, "b*": -4, "C*": 4}, "sunlight_absorbed_by_an_opaque_piece_percent": 51, "daylight_through_a_10_nm_film_percent": 30, "width_of_hyperbolic_range_eV": 0.52, "absorption_of_a_small_sphere_in_water_um2_per_um3": {"400 to 700 nm": 12, "700 to 1350 nm": 7.5}, "mean_interband_ε2_from_800_to_2500_nm": 16}, "ground_state": {"method": "r²SCAN", "program": "dft", "energy_above_hull_meV_per_atom": 0, "magnetic_order": "none"}, "notes_on_the_results": {"notes": ["The free electrons' plasma energy is 4.25 eV (2.5 along a, 3.1 along b and 6.2 along c). The plasmon is given for light polarised along c, where the crystal conducts best. That polarisation's ε₁ first rises through zero at 1.64 eV, but with an ε₂ of 9.7 that is too damped to count as a plasmon. The lowest zero that is sharp, or has little loss, is the plasmon at 16.05 eV.", "Up to 8 eV, the mean ε₂ of the transitions between bands has local peaks of 25 at 1.0 eV and 17 at 2.8 eV. For light polarised along c, the ε₂ of the transitions between bands is already over 1 at 0.3 eV, the lowest energy that is looked at, so no onset is given. A clear window, in which it stays under 1 just above the plasmon, is looked for only where the plasmon lies under 5 eV.", "At 633 nm, by axis, ε is 12 + 17i along a, 8.1 + 10i along b and 6.6 + 9.4i along c. Depending on the polarisation, it reflects 46% along a, 36% along b and 35% along c, a contrast of 11 points.", "Between 0.5 and 5 eV, a small sphere of it in water absorbs with its most prominent peak at 1.64 eV, where its cross-section for each volume is 11 μm² per μm³ and ε is 0.04 + 9.6i for the polarisation that absorbs most. By 5 eV that cross-section has risen further, to 49. The sphere's plasmon needs ε₁ near −3.5 and a small ε₂.", "From 0.59 eV to 1.11 eV the crystal is hyperbolic: ε₁ is negative for one polarisation and positive for another, and in both larger in size than ε₂. The loss matters least at 0.80 eV, where ε is 17 + 9.4i along a, 33 + 49i along b and −39 + 13i along c. Its lower end is set by the positive ε₁, and just beyond it ε is 21 + 21i along b. Its upper end is set by the negative ε₁, and just beyond it ε is −11 + 12i along c."]}, "run_times": {"this_property": ["r²SCAN single point with independent-particle optics (4 atoms, 864 k-points, 34 empty bands): 8.2 min on 4 vCPUs (AMD EPYC)."]}}